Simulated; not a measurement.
{"formula": "PtC10N2H8Br2Cl2", "space_group": "P-1", "property": "band gap", "method": {"name": "HSE06, without phonons or spin–orbit coupling, but for the values that name the coupling", "program": "dft", "known_error": ""}, "notes": ["If this gap lies between the filled and the empty d levels of Pt, excitations within that shell can absorb light far below it.", "HSE06's band edges were sought on its k-mesh, at points where the ground state's bands lie at or near their edges, and where its own levels pointed to a narrower gap. So a place that symmetry doesn't fix is usually taken from those bands, and is only rough.", "The change that spin–orbit coupling makes to the gap is from HSE06 made self-consistent with it.", "Coordinates of k are in the reciprocal axes of the conventional cell."], "values": {"band_gap_eV": 3.26, "gap_type": "indirect", "valence_top_at": "zone-boundary point k = (0.5, 0.5, 0)", "conduction_bottom_at": "near k = (0.42, −0.05, 0.25)", "least_direct_gap_eV": 3.3, "least_direct_gap_at": "zone-boundary point k = (0.5, 0, 0)", "band_gap_with_spin_orbit_eV": 2.99, "gap_type_with_spin_orbit": "indirect, but nearly direct", "least_direct_gap_with_spin_orbit_eV": 3.01}, "structure": {"cell": {"a": 3.891, "b": 8.312, "c": 10.11, "alpha": 89.06, "beta": 81.56, "gamma": 78.19}, "sites": [["N", "2i", 0.0379, 0.8256, 0.1397], ["H", "2i", 0.0602, 0.5647, 0.8156], ["H", "2i", 0.1288, 0.3328, 0.9795], ["H", "2i", 0.1468, 0.4813, 0.3987], ["H", "2i", 0.1913, 0.9755, 0.272], ["Pt", "1a", 0, 0, 0], ["C", "2i", 0.0013, 0.5527, 0.2061], ["C", "2i", 0.0355, 0.3215, 0.8851], ["C", "2i", 0.1106, 0.5791, 0.327], ["C", "2i", 0.1369, 0.8549, 0.2576], ["C", "2i", 0.1702, 0.7335, 0.353], ["Br", "2i", 0.2839, 0.7815, 0.5216], ["Cl", "2i", 0.371, 0.8169, 0.8457]], "relaxed_in": "r²SCAN+rVV10", "starting_structure": "a measured one from the Crystallography Open Database"}, "ground_state": {"method": "r²SCAN+rVV10", "program": "dft", "energy_above_hull_meV_per_atom": 287, "band_gap_eV": 2.24, "band_gap_with_spin_orbit_eV": 1.96, "magnetic_order": "none"}, "run_times": {"this_property": ["HSE06 single point with band energies, 2 runs (25 atoms): 16 s (20 k-points, bands at 3 k-points) and 25 s (36 k-points, bands at 5 k-points) on 16 vCPUs (AMD EPYC).", "HSE06+SOC single point with band energies (25 atoms, 20 k-points, bands at 3 k-points): 1.9 min on 16 vCPUs (AMD EPYC).", "Together these used 41 vCPU-minutes."]}}